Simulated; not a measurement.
{"formula": "Au3SiBi", "space_group": "Imma", "property": "orbital make-up of the electronic states", "method": {"name": "r²SCAN, with Löwdin's projections of the states", "program": "our DFT code", "known_error": "In our tests on 61 crystals, our DFT code and VASP agreed within 0.05 eV on a centre and 1 point on a share nine times in ten, but another choice of orbitals often changes a share by 10 to 60% of itself, and typically moves a centre by 0.1 eV, or by 0.3 for an early metal's d and 0.7 for a metal's p."}, "notes": ["Our DFT code projects the states on free atoms' orbitals, made orthogonal by Löwdin's method, and our own script averages over energy, so counts and shares are approximate.", "A shell's centre is the mean energy of the middle 80% of its filled states, over all its element's atoms, and its marks are the means around their 10% and 90% points. Its count includes its share of the bonds, so a formally empty shell has one too.", "Energies are from the Fermi level, and states are counted down to −12 eV, or −17 for Si 3p, Bi 6s and Bi 6p. A shell may have gaps between its marks, so its centre is a mean and needn't be a level. Weight in a distant band can pull a mark far out, and the centre too.", "Densities of states are of both spins, and are converged to about 5%, except beside narrow peaks and in dips. Those at the Fermi level are averaged over about 0.1 eV, so beside a steep edge they take in its tail.", "The rest of the states lies in shells that aren't named, such as most elements' outer s, or in no orbital, as between the atoms. Most metals' empty p shells aren't projected on, so their neighbours' counts and shares take in part of that weight.", "These states are calculated without spin–orbit coupling, which would split Au 5d and Bi 6p."], "values": {"filled_shells": {"Au 5d": {"electrons_per_atom": 9.6, "centre_eV": -4.85, "lower_mark_eV": -6.4, "upper_mark_eV": -3.1}, "Si 3p": {"electrons_per_atom": 3.0, "centre_eV": -3.98, "lower_mark_eV": -7.2, "upper_mark_eV": -0.6}, "Bi 6s": {"electrons_per_atom": 2.0, "centre_eV": -10.96, "lower_mark_eV": -12.7, "upper_mark_eV": -4.6}, "Bi 6p": {"electrons_per_atom": 3.0, "centre_eV": -3.33, "lower_mark_eV": -7.0, "upper_mark_eV": -0.7}}, "states_at_the_fermi_level_per_eV_per_atom": 0.27, "mean_states_per_eV_per_atom_in_ranges_from_the_fermi_level": {"−1.5 to 0 eV": 0.42, "−0.3 to 0 eV": 0.28, "0 to 0.3 eV": 0.28, "0 to 1.5 eV": 0.33}, "shares_at_the_fermi_level_percent": {"Si 3p": 29, "Bi 6p": 22, "Au 5d": 18, "Bi 6s": 1, "the rest": 30}, "states_at_the_fermi_level_per_eV_per_atom_of_its_element": {"Au 5d": 0.083, "Si 3p": 0.4, "Bi 6s": 0.009, "Bi 6p": 0.3}}, "structure": {"cell": {"a": 4.279, "b": 4.375, "c": 22.465}, "sites": [["Au", "4e", 0, 0.25, 0.0431], ["Au", "4e", 0, 0.25, 0.2957], ["Au", "4e", 0, 0.25, 0.7999], ["Si", "4e", 0, 0.25, 0.1499], ["Bi", "4e", 0, 0.25, 0.558]], "relaxed_in": "r²SCAN", "starting_structure": "a calculated one from the Alexandria database"}, "ground_state": {"method": "r²SCAN", "program": "our DFT code", "energy_above_hull_meV_per_atom": 43, "magnetic_order": "none"}, "notes_on_the_results": {"notes": ["Within 1.5 eV of the Fermi level the density of states, per eV and atom and averaged over about 0.1 eV, is highest (0.53) at −1.35 eV. Within 1.5 eV of the Fermi level it is lowest (0.27) at −0.05 eV.", "The remaining notes are on the crystal's structure and ground state.", "The crystal's relaxation began in space group C2/m with 10 atoms in the primitive cell, and ended within 0.03 Å of the higher symmetry of space group Imma."]}, "run_times": {"this_property": ["Our DFT code, r²SCAN single point with density of states (10 atoms, 648 k-points, 3,840-point k-mesh for the density of states): 88 s on 16 vCPUs (AMD EPYC)."]}}